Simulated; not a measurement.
{"formula": "Au3TiTe4", "space_group": "P-43m", "property": "phonon-limited electrical resistivity", "method": {"name": "Harmonic phonons and their coupling to the electrons by linear response in PBEsol, with spin–orbit coupling, and then the Boltzmann equation, whose result our own script scales to the converged plasma energy", "program": "dft", "known_error": "In our tests on 16 heavy metals it gave 0.6 to 1.3 times the measured resistivities, and typically 0.85 times."}, "notes": ["The mesh of phonons stands for a supercell 12 Å wide. The electrons' smearing of 0.4 eV, with which the phonons were calculated, can hide a weak charge-density wave. For the sums over the Fermi surface, the phonons and their coupling were interpolated onto a much denser mesh.", "The wire is a square one along an edge of the cubic cell, whose walls scatter every electron diffusely. Wires in other directions may differ: in our two tests on cubic metals, they gave up to 7% more in NiAl, and about twice as much in ReO₃.", "Spin fluctuations are left out, and if they are strong here they would add to the resistivity.", "In our tests on 19 superconductors, which were without spin–orbit coupling, λ in PBEsol missed the value inferred from experiment by a factor of 1.4 on average.", "It's in PBEsol since we don't run r²SCAN's linear response with spin–orbit coupling."], "caution": "Some of these results are doubtful; see the notes after them.", "values": {"resistivity_300K_microohm_cm": 110, "resistivity_rise_300K_percent_per_K": 0.35, "resistivity_77K_microohm_cm": 24, "resistivity_of_8nm_wire_along_best_of_three_axes_300K_microohm_cm": 140, "current_weighted_mean_free_path_300K_nm": 3.0, "drude_lifetime_300K_fs": 7.6, "electronic_thermal_conductivity_by_wiedemann_franz_300K_W_per_m_K": 6.6, "plasma_energy_eV": 2.4, "root_mean_square_fermi_speed_1e6_m_per_s": 0.33, "states_of_both_spins_at_fermi_level_per_eV_per_atom": 0.59, "electron_phonon_coupling_lambda": 0.54, "transport_electron_phonon_coupling": 0.53, "phonon_energy_below_which_half_of_the_transport_coupling_lies_meV": 5.8, "phonon_energy_below_which_half_of_the_resistivity_at_77K_lies_meV": 5.5}, "structure": {"cell": {"a": 6.136}, "sites": [["Au", "3c", 0, 0.5, 0.5], ["Ti", "1b", 0.5, 0.5, 0.5], ["Te", "4e", 0.241, 0.241, 0.241]], "relaxed_in": "r²SCAN+rVV10", "starting_structure": "a calculated one from the Alexandria database"}, "ground_state": {"method": "r²SCAN+rVV10", "program": "dft", "energy_above_hull_meV_per_atom": 60, "magnetic_order": "none"}, "notes_on_the_results": {"notes": ["The values aren't for the structure given, but for the one to which it relaxes again in PBEsol without dispersion forces or spin–orbit coupling, where its volume is 0.7% smaller.", "In μΩ cm, the resistivity is 1207 times the transport coupling, λ_tr, over the square of the plasma energy in eV, times 0.98 for how fully 300 K excites the phonons, and times 1.01 for the rest: the current favours the states that scatter least, and the bands change within kT of the Fermi level. The rise with temperature and the value at 77 K are by Ziman's formula, which at 77 K lay 10 to 80% above the full Boltzmann equation in our tests.", "The mean free path isn't scaled to the converged plasma energy, and its convergence with the mesh for the Fermi surface wasn't checked. With an eighth of the points on the mesh for the Fermi surface, the resistivity comes out within 1%, and the wire's differs by 1%. The full mesh's density of states is within 3% of the converged one. The phonons' own mesh wasn't refined."]}, "run_times": {"this_property": ["PBEsol single point, 2 runs (8 atoms): 12 s (54 k-points) and 28 s (500 k-points) on 4 vCPUs (Intel Xeon).", "PBEsol relaxation (8 atoms, 256 k-points, 4 steps): 15 s on 4 vCPUs (Intel Xeon).", "PBEsol+SOC DFPT electron–phonon coupling with its ground state, Boltzmann resistivity and Eliashberg equations (8 atoms, 6×6×6 k-mesh, 2×2×2 q-mesh, 14×14×14 fine k- and q-mesh): 15 min on 60 vCPUs (Intel Xeon).", "Together these used 16 vCPU-hours."]}}